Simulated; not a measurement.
{"formula": "AgSnVO5", "space_group": "C2/c", "property": "effective masses", "method": {"name": "r²SCAN without spin–orbit coupling or phonons, as the bare bands' conductivity masses, averaged over each edge's carriers at 300 K", "program": "The DFT code and BoltzTraP2 26.3.1"}, "notes": ["A carrier's mass is the harmonic mean over directions.", "The distance to the next band is the least at one k-point, among the states within 0.1 eV of the edge.", "Spin–orbit coupling on its heavy atoms can change the masses markedly.", "Coordinates of k are in the reciprocal axes of the conventional cell.", "The remaining notes are on the crystal's structure and ground state.", "r²SCAN puts Cu's and Ag's filled d levels too high, so such a compound's gap is typically 0.8 to 1.5 eV too narrow, and can close."], "caution": "Some of these results are doubtful; see the notes after them.", "values": {"electron_mass_mₑ": 1.3, "electron_masses_by_direction_mₑ": {"at 4° from c": 1.0, "along b": 1.1, "at 4° from the normal to the bc plane": 2.0}, "electron_density_of_states_mass_mₑ": 1.3, "effective_density_of_conduction_states_at_300_K_per_cm3": 3.8e+19, "conduction_bottom_at": "zone-boundary point k = (0, 1, 0)", "distance_to_the_next_conduction_band_eV": 0.7, "hole_mass_mₑ": 6.5, "hole_masses_by_direction_mₑ": {"along b": 3.9, "at 8° from a": 6.4, "at 8° from the normal to the ab plane": 21}, "hole_density_of_states_mass_mₑ": 12, "effective_density_of_valence_states_at_300_K_per_cm3": 1e+21, "valence_top_at": "zone-boundary point k = (0.5, 0.5, −0.5)", "distance_to_the_next_valence_band_eV": 0.13}, "structure": {"cell": {"a": 7.106, "b": 9.016, "c": 7.356, "beta": 113.69}, "sites": [["Ag", "4e", 0, 0.3307, 0.25], ["Sn", "4a", 0, 0, 0], ["V", "4e", 0, 0.6734, 0.25], ["O", "4e", 0, 0.0801, 0.25], ["O", "8f", 0.0937, 0.2123, 0.6206], ["O", "8f", 0.1925, 0.4366, 0.9112]], "relaxed_in": "r²SCAN", "starting_structure": "a calculated one from the Alexandria database"}, "ground_state": {"method": "r²SCAN", "program": "dft", "energy_above_hull_meV_per_atom": 33, "magnetic_order": "none"}, "notes_on_the_results": {"notes": ["The gap of these bands, 1.62 eV, is well under HSE06's with spin–orbit coupling, 2.77, so their edges may be other states than the real ones, or have other shapes."], "on_the_method": {"known_error": "We have no test on bands as narrow as its holes', whose masses depend strongly on the functional, and whose real carriers often hop as small polarons."}}, "run_times": {"this_property": ["r²SCAN single point with band energies, 5 runs (16 atoms, 45 k-points): from 8 s (bands at 80 k-points) to 22 s (bands at 320 k-points) on 16 vCPUs (AMD EPYC), summing to 74 s.", "BoltzTraP2, band interpolation and Boltzmann transport (16 atoms, 5 bands, 418 irreducible k-points): 8 s on 4 vCPUs (AMD EPYC).", "Together these used 20 vCPU-minutes."]}}